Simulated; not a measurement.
{"molecule": "GeMeCl2", "what": "The cross section and rate for the ionisation of dichloro(methyl)germanium by electrons, with its polarisability, in the gas", "formula": "CH3Cl2Ge", "ligands": {"Me": "methyl"}, "about": "Each species is calculated as one molecule in vacuum, in its lowest form found. Molecules are chosen to fill series, and some have never been made.", "series": ["The ions of MMeCl2, in the gas", "The ions of GeCl2X, in the gas", "The ions of GeMeX2, in the gas", "The ions of GeMeₙCl2, in the gas", "The ions of GeMe₃₋ₙClₙ, in the gas", "The ions of GeMeClₙ, in the gas"], "method": {"structure": "The lowest form found of the neutral, a doublet, from starts that the learned potential OrbMol-v2 proposed. It was relaxed in ωB97X-D3(BJ), in PySCF.", "cross_section": "The binary-encounter-Bethe (BEB) model of Kim and Rudd (Phys. Rev. A 50, 3954), a formula with no fitted constant, on the binding and kinetic energies of Hartree–Fock orbitals from PySCF 2.15.1. Those are in def2-TZVP. The level with the largest share (94%) of the orbital that ωB97X-D3(BJ)'s ion lacks is moved to ωB97M-V's vertical ionisation energy, as is any that lies above that, and the others keep Hartree–Fock's energies, which are often too deep. The rates depend strongly on those levels, so they're rougher than the peak. It's the total over all the ions that a collision gives, but leaves out excitation followed by autoionisation. Orbitals of like energies are listed together. Atoms beyond Ne have that basis uncontracted, and SBKJC core potentials, after Huo and Kim (Chem. Phys. Lett. 319, 576). Ionisation from those cores is left out.", "on_G₀W₀'s_levels": "The same sum, on ωB97X-D3(BJ)'s orbitals in that basis, with their binding energies from PySCF's G₀W₀ (density-fitted, by analytic continuation), and with no level moved. Each estimates a band of the photoelectron spectrum, without spin–orbit coupling, though beyond about 20 eV a real band often breaks up into satellites. Levels that DFT puts deeper than 40 eV only keep DFT's energies, and are marked so. A level's make-up is Löwdin's, in the free atoms' orbitals. Each spin has levels of its own, which only roughly stand for the ion's multiplets.", "dipole_and_polarisability": "ωB97M-V without its VV10 term, in PySCF, with all electrons in x2c-TZVPPall and diffuse functions. The polarisability is the electronic part alone, from the dipole in small static fields."}, "checks_against_measurements": ["On 13 measured peak cross sections of main-group molecules (etchants, CO2 and halides of Si, Ga, Ge and Sn), BEB on Hartree–Fock's levels is off by a mean of 1.54 Å² (20.6%), and it misses the limits that were set beforehand (20% in values, 50% in their differences, and 85% of those with the right sign). Its mean signed error is -9.8%, and its largest is 3.71 Å². Its differences between related molecules are 38% off, and 10 of the 11 that are clearly not zero have the right sign. On those 13, BEB on G₀W₀'s levels is off by 22.7%, and misses the limits too. On 7 more (alcohols, oxides of nitrogen and C2H2), which are too few to judge, the two are off by 12.5% and 20.6%, or 16.1% and 19.5% with a rough value for SiMe4.", "The rates, and the cross sections away from the peak, aren't checked.", "On 240 measured photoelectron bands up to 20 eV, of 50 small closed-shell molecules with no metal (matched in order), G₀W₀ is off by a mean of 0.24 eV (1.6%) and at most 1.0 eV, which passes the limit of 3% that was set beforehand. On 58 measured first bands of closed shells, many with heavy atoms, G₀W₀ is off by a mean of 0.15 eV (1.3%) and at most 0.5 eV, which passes the limit of 3% that was set beforehand. Radicals' aren't checked.", "On 16 measured polarisabilities (of hydrides, halides, three metallocenes and OsO4), ωB97M-V is off by a mean of 0.31 Å³ (3.6%), which passes the limit of 6% that was set beforehand, as do its trends. It had no case like this one, so this counts as unchecked."], "vertical_ionisation_energy_eV": {"ωB97M-V": 8.78, "PBE0-D3(BJ)": 8.76, "r²SCAN-D4": 8.76, "B2GP-PLYP-D3(BJ)": 8.74, "CCSD(T)": 8.77}, "Hartree–Fock_orbitals_[binding_eV,kinetic_eV,electrons]": [[9.7, 20.8, 1, "moved to the ionisation energy"], [11.9, 24.9, 1], [12.3, 24.0, 4], [12.7, 23.3, 1], [13.0, 21.3, 1], [13.6, 20.7, 2], [14.0, 22.3, 2], [14.3, 22.8, 1], [16.2, 25.1, 4], [18.0, 17.4, 1], [19.2, 16.3, 1], [26.5, 31.7, 2], [29.2, 14.7, 2], [30.0, 13.2, 2], [306.2, 435.9, 2]], "BEB_cross_section_Å²": {"10 eV": 0.143, "12 eV": 0.376, "15 eV": 1.68, "20 eV": 4.64, "30 eV": 8.65, "50 eV": 11.7, "70 eV": 12.2, "100 eV": 11.7, "200 eV": 8.93, "500 eV": 5.09, "1000 eV": 3.04}, "its_peak": {"eV": 68, "Å²": 12.2}, "BEB_rate_coefficient_for_Maxwellian_electrons_m³_per_s": {"kT = 2 eV": {"value": 3e-16, "with_the_methods'_highest_and_lowest_ionisation_energies": [3e-16, 3e-16]}, "kT = 3 eV": {"value": 2.4e-15, "with_the_methods'_highest_and_lowest_ionisation_energies": [2.4e-15, 2.4e-15]}, "kT = 5 eV": {"value": 1.6e-14, "with_the_methods'_highest_and_lowest_ionisation_energies": [1.6e-14, 1.6e-14]}, "kT = 10 eV": {"value": 8.6e-14, "with_the_methods'_highest_and_lowest_ionisation_energies": [8.6e-14, 8.6e-14]}}, "on_G₀W₀'s_levels": {"G₀W₀_levels_[binding_eV,kinetic_eV,electrons,make-up]": [[9.0, 21.6, 1, "38% Ge 4p, 29% Cl 3p"], [11.5, 24.7, 3, "89% Cl 3p"], [11.7, 24.1, 2, "89% Cl 3p"], [12.0, 23.5, 1, "99% Cl 3p"], [12.3, 21.2, 1, "87% Cl 3p"], [12.7, 20.8, 1, "80% Cl 3p"], [13.0, 21.2, 1, "58% Cl 3p, 20% C 2p"], [13.3, 22.6, 2, "62% Cl 3p"], [13.5, 23.2, 1, "76% Cl 3p"], [15.3, 25.2, 4, "56% C 2p, 33% H 1s"], [16.9, 17.5, 1, "35% Cl 3p, 32% Ge 4s"], [17.5, 16.9, 1, "38% Ge 4s, 30% Cl 3p"], [23.3, 32.2, 2, "50% C 2s, 34% H 1s"], [24.7, 14.8, 2, "88% Cl 3s"], [25.4, 13.2, 2, "77% Cl 3s"], [280.2, 435.5, 2, "99% C 1s", "DFT's"]], "BEB_cross_section_Å²": {"10 eV": 0.104, "12 eV": 0.418, "15 eV": 2.17, "20 eV": 5.55, "30 eV": 9.97, "50 eV": 13.2, "70 eV": 13.6, "100 eV": 12.8, "200 eV": 9.75, "500 eV": 5.51, "1000 eV": 3.29}, "its_peak": {"eV": 66, "Å²": 13.6}, "BEB_rate_coefficient_for_Maxwellian_electrons_m³_per_s": {"kT = 2 eV": 3.4e-16, "kT = 3 eV": 2.9e-15, "kT = 5 eV": 1.9e-14, "kT = 10 eV": 1e-13}, "agreement": "Its first level, at 9.02 eV, is 3% above ωB97M-V's vertical ionisation energy. Its peak is 11% above that on Hartree–Fock's levels, and its rate at kT = 3 eV is 20% above theirs."}, "in_ωB97M-V": {"dipole_moment_D": 2.79, "mean_polarisability_Å³": 11.1}, "atoms_in_ωB97X-D3(BJ)_Å": "Ge 0.000 0.000 0.000; C -1.048 0.713 1.491; H -1.528 -0.106 2.024; H -1.796 1.409 1.112; H -0.353 1.234 2.153; Cl 1.009 1.652 -0.950; Cl 1.536 -1.270 0.823", "run_times": ["ωB97X-D3(BJ) relaxations of a neutral species, with its vibrations, and its single points in four functionals and with spin–orbit coupling, and its ions at that structure, its Hartree–Fock orbitals and its dipole in small fields, in PySCF (7 atoms): 357 s on 4 vCPUs (AMD EPYC).", "ωB97X-D3(BJ) single points of a neutral and its cation, with the neutral's Hartree–Fock orbitals and G0W0 levels, in PySCF (7 atoms): 59 s on 4 vCPUs (Intel Xeon)."]}